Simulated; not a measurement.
{"formula": "CoP", "space_group": "Pnma", "property": "the elastic constants, and the bulk, shear and Young's moduli", "method": {"name": "small strains, starting from the crystal as relaxed in optB88-vdW", "program": "VASP 6.6.1", "run_in": "optB88-vdW", "as_run": ["VASP strained the relaxed crystal, in optB88-vdW."], "in_general": "The cell is strained slightly along each independent direction, its atoms are relaxed, and the elastic constants are read from the stresses, in the ground state's own method and magnetic order. The moduli are Hill's means for a dense polycrystal at 0 K. They say how a perfect crystal gives at first, and nothing of when it yields or breaks. Our DFT code, VASP or ABINIT gives the forces and stresses, and our own scripts fit the constants to them. Outside our DFT code they also relax the atoms, and they correct VASP's stress for its cutoff."}, "notes": ["VASP strained the relaxed crystal, in optB88-vdW."], "values": {"bulk_modulus_in_GPa": 185, "shear_modulus_in_GPa": 105, "Young's_modulus_in_GPa": 265}, "structure": {"cell": {"a": 5.094, "b": 3.286, "c": 5.566}, "sites": [["Co", "4c", -0.0015, 0.25, 0.1978], ["P", "4c", 0.1952, 0.25, 0.5835]], "relaxed_in": "optB88-vdW", "starting_structure": "a measured one from the Crystallography Open Database"}, "notes_on_the_results": {"notes": ["Elastic constants in GPa (atoms relaxed under strains of about 2%, x along a and y in the plane of a and b): C₁₁ = 331, C₁₂ = 129, C₁₃ = 116, C₂₂ = 295, C₂₃ = 124, C₃₃ = 304, C₄₄ = 109, C₅₅ = 123, C₆₆ = 109.", "A polycrystal, by Hill's mean: bulk modulus 185 GPa, shear modulus 105 GPa, Young's modulus 265 GPa, Poisson's ratio 0.26."]}, "run_times": {"this_calculation": ["The learned potential PET-OMat, finite-difference Hessian to precondition DFT's relaxation, 6 runs (8 atoms): 9 to 12 s each on 4 vCPUs (Intel Xeon), summing to 67 s.", "VASP, optB88-vdW relaxation in a fixed cell for the elastic constants, 6 runs (8 atoms, 3,276 k-points): from 24 min to 43 min (both of those: 3 steps) on 16 vCPUs (AMD EPYC), summing to 3.5 h.", "Together these used 56 vCPU-hours."]}}